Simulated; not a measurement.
{"formula": "MgCr2O4", "space_group": "Cmcm", "property": "relaxed structure and ground state", "method": {"name": "MS2", "program": "VASP 6.6.1", "in_general": "The crystal is relaxed with density functional theory in VASP, a plane-wave PAW code, using MS2, a meta-GGA functional, with spin. DFT starts from a learned potential's guess (PET-MAD or PET-OMat) where that lies near the starting structure, and from the starting structure too where the guess goes far. A few collinear magnetic orders are tried wherever a moment survives, and the relaxation keeps the starting symmetry unless such an order lowers it. All this is at 0 K, for perfectly ordered crystals, without zero-point energy, spin–orbit coupling, a Hubbard U or long-range dispersion forces. VASP gives the energies, forces and stresses, and our own optimiser moves the atoms and the cell, with the stress corrected for the finite cutoff. In our tests, runs on one structure settled in states up to 0.17 eV per atom apart, and volumes were up to 8% too small."}, "structure": {"cell": {"a": 2.838, "b": 9.474, "c": 9.672}, "sites": [["Mg", "4c", 0, 0.1127, 0.25], ["Cr", "8f", 0, 0.3677, 0.0712], ["O", "4a", 0, 0, 0], ["O", "4c", 0, 0.4614, 0.25], ["O", "8f", 0, 0.2723, 0.6145]], "relaxed_in": "MS2", "starting_structure": "a calculated one from the Materials Project", "before_relaxation": {"space_group": "Cmcm", "cell": {"a": 2.926, "b": 9.672, "c": 9.829}, "sites": [["Mg", "4c", 0, 0.1092, 0.25], ["Cr", "8f", 0, 0.3668, 0.0717], ["O", "4a", 0, 0, 0], ["O", "4c", 0, 0.4633, 0.25], ["O", "8f", 0, 0.2703, 0.6136]]}}, "values": {"volume_Å3_per_atom": 9.29, "density_g_per_cm3": 4.91, "formation_energy_eV_per_atom": -2.447, "band_gap_eV": 2.47, "least_direct_gap_eV": 2.57, "magnetic_order": "antiferromagnetic", "net_spin_moment_μB_per_formula_unit": 0.0, "largest_atomic_spin_moment_μB": 2.28}, "notes_on_the_results": {"notes": ["Relaxed MgCr₂O₄: space group Cmcm, 14 atoms in the primitive cell, 9.29 Å³ per atom, 4.91 g/cm³", "Neighbours: Mg has 8 O (2 at 2.02, 4 at 2.22 and 2 at 2.64 Å). Cr has 6 O (1 at 1.94, 2 at 1.99 and 3 at 2.01 Å) [CrO₆ octahedron, angles 84 to 97°]. O1 has 4 Cr at 2.01 Å and 2 Mg at 2.64 Å. O2 has 2 Cr at 1.94 Å and 2 Mg at 2.02 Å. O3 has 3 Cr (2 at 1.99 and 1 at 2.01 Å) and 2 Mg at 2.22 Å. The shortest Mg–Mg distance is 2.84 Å, Cr–Cr 2.84 Å and Mg–Cr 2.97 Å.", "Formation energy: −2.447 eV per atom, from hcp Mg (space group P6_3/mmc), antiferromagnetic bcc Cr (space group Im-3m) and O₂ molecules.", "Magnetism: antiferromagnetic, with no net moment. Spins are opposed in all of the Cr–Cr pairs at 2.84 Å and in all at 2.86 Å. The pairs that O bridges at over 140° are Cr–O–Cr at 4.03 Å (180°), all parallel. The moments within atomic spheres, whose radii are about 0.4 of each atom's shortest bond and so grow with it, are Cr ±2.28 μB.", "This is the lowest state found from 14 collinear starts. On the structure relaxed from parallel spins, rougher runs with fewer k-points give the states these energies in meV per Cr, by the share of Cr–Cr pairs that are opposed: this order (all at 2.87 Å, all at 3.44 Å and none at 4.07 Å), −85; all at 2.87 Å, none at 3.44 Å and none at 4.07 Å, −85; 2/3 at 2.87 Å, all at 3.44 Å and all at 4.07 Å, −80; 2/3 at 2.87 Å, none at 3.44 Å and all at 4.07 Å, −79; parallel, 0. With each relaxed and with the full k-points, this state lies 95 meV per Cr below parallel spins. The list leaves out further states, from −54 up.", "This order strains the crystal by up to 0.2% and shifts atoms by up to 0.01 Å, which is averaged out in the structure above.", "Band gap (MS2): 2.47 eV, indirect. The least direct gap is 2.57 eV. That is in the zone of the magnetic cell, which is twice as large as the crystal's primitive cell and folds its bands."]}, "run_times": {"this_calculation": ["VASP, MS2 single point, 12 runs (light settings): from 4.1 min (14 atoms, 40 k-points) to 13 min (28 atoms, 20 k-points, spin-polarised) on 4 vCPUs, summing to 88 min.", "VASP, MS2 single point, 7 runs (spin-polarised): from 4.6 min (28 atoms, 24 k-points, light settings) to 18 min (28 atoms, 90 k-points) on 16 vCPUs (AMD EPYC), summing to 56 min.", "The learned potential PET-OMat, finite-difference Hessian to precondition DFT's relaxation, 2 runs: 8 s (28 atoms) and 11 s (14 atoms) on 4 vCPUs (AMD EPYC).", "VASP, MS2 relaxation, 2 runs (spin-polarised): 10 min (14 atoms, 48 k-points, 3 steps) and 24 min (28 atoms, 18 k-points, 4 steps) on 16 vCPUs (AMD EPYC).", "VASP, MS2 single point with band energies (28 atoms, 90 k-points, bands at 170 k-points, spin-polarised): 50 min on 32 vCPUs (AMD EPYC).", "Together these used 57 vCPU-hours."]}}